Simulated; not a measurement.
{"material": "amorphous SiO₂/largely crystalline HfO₂ with an oxide layer of 75% Tc and 25% Be", "family": "dipole layers between amorphous silica and largely crystalline hafnia", "design": {"dopant": "Be", "codopant": "Tc", "share": 75}, "added_cations_1e14_per_cm2": {"Be": 1.81, "Tc": 5.44}, "method": "Learned potentials made this structure. NEP89 quenched the two films, and PET-MAD relaxed them, and then, with every mass set to 25 u, melted the middle of the stack at 5000 K, held it at 3200 K for 4.5 ps, cooled it to 1400 K in 9 ps and then to 100 K, and relaxed it. r²SCAN at 500 eV (PAW, Γ point, dipole correction) then relaxed it for up to 12 steps, towards 0.12 eV/Å. Atoms tagged 0 stayed where the potentials put them, and those tagged 2 moved as one body. The undoped stacks' and crystalline oxides' values were calculated beforehand in the DFT code, with the same PAW files. A threshold shift is the vacuum step of a blank, which is the same stack with a layer of HfO₂, less this stack's. In trials with Tc alone, no chain of bonds joined the silica to the hafnia in 8 of 11 cells. The shift of such a cell is that of two separate faces with the oxide between them, and not of a bonded gate stack.", "check_against_measurements": "This method missed its check: for six elements, differences between mean shifts were 0.32 V off, where 0.25 was allowed and predicting no change gives 0.44. That supports a large change's direction, and not its size. The other quantities are unchecked. No measured shift was compared for Be. No measured shift was compared for Tc.", "limits": "There is no silicon channel, gate metal or fixed charge, and the layer was put at the interface by hand. The potentials have no explicit long-range electrostatics. PET-MAD's energies favour large dipoles more than r²SCAN's do, so it probably exaggerates differences between layers. The slab's free faces can set its gap. The melt's height is fixed by an assumed volume for each oxide, which the added thickness mostly repeats.", "note": "This is one small glass. Its step scatters from glass to glass by 0.6 to 1.2 V, depending on the layer, so only the mean of many is a prediction. A state's shares are as the DFT code divides it among the atoms, and another division would give other shares.", "zero_of_the_shifts": "The blank only adds HfO₂ to HfO₂, which should shift nothing, yet its vacuum step lies 0.26 ± 0.05 V from that of the stack with no layer, for an unknown cause. So the zero of these shifts is unsure by about that much, and those from the blank were mostly more negative than the measured ones.", "left_out_of_the_mean_because": "the gap was under 0.2 eV", "r2SCAN": {"vacuum_step_hafnia_less_silica_eV": -3.79, "slab_gap_eV": 0.015, "highest_filled_state_shares": {"O": 0.9, "Si": 0.04, "Hf": 0.0, "Be": 0.01, "Tc": 0.05}, "lowest_empty_state_shares": {"O": 0.53, "Si": 0.01, "Hf": 0.02, "Be": 0.0, "Tc": 0.44}, "threshold_shift_V": 3.042, "largest_force_left_eV_per_angstrom": 1.26, "dopants": {"Be": {"effective_coordination_number": 3.32, "oxygen_bond_angstrom": 1.586, "share_of_its_oxygens_on_Si": 1.0, "share_of_its_oxygens_on_Hf": 0.0}, "Tc": {"effective_coordination_number": 3.86, "oxygen_bond_angstrom": 1.718, "share_of_its_oxygens_on_Si": 0.08, "share_of_its_oxygens_on_Hf": 0.42}}, "Si_O_Si_bridges": 43, "oxygens_on_one_Si": 10, "O_O_bonds": 0}, "structure_from_the_learned_potentials": {"cell_angstrom": [10.5, 10.5, 31.0], "elements": "O Si Si O Si Si O O O O O O O O Si Si O Si O O Si O Si O O O O O O O O O Si Si Si Si O Si O O O O O O O O O Si Si Si O O Si O Si Si Si O O Si O Si O O O O O O O O Si O O O O Hf O Hf Hf O O Hf O O Hf O O O O O O O O O Hf O O O O Hf Hf O Hf Hf Hf O O Hf O Hf O O Hf Hf Hf O Hf O Hf Hf O Hf O O O O O O O O O O O O Hf O O Hf O O Hf Hf O O O O O O O Be Tc Tc O O O O O Tc O O O Tc O O O O Be O Tc Tc O O O O O", "tags": "0011110101001001111010101000011110000011100111111000010001011110000010012121122121112112222211121212122112222122222112121111111221211112222112121111111111111111111111111111111", "positions_angstrom": [[3.792, 8.636, 7.586], [7.759, 6.128, 5.853], [9.796, 1.078, 9.322], [5.47, 9.366, 12.206], [10.458, 8.769, 8.855], [2.135, 9.524, 10.957], [2.529, 9.743, 5.657], [4.348, 5.126, 9.78], [0.84, 8.974, 7.46], [9.654, 7.351, 8.916], [9.82, 1.981, 7.988], [0.315, 0.647, 5.968], [0.964, 8.801, 10.105], [5.934, 2.507, 5.562], [5.158, 8.145, 8.327], [6.4, 3.112, 12.526], [4.637, 7.913, 18.355], [3.144, 1.244, 9.039], [2.85, 2.644, 9.841], [5.305, 6.587, 7.945], [1.435, 1.078, 13.049], [7.894, 6.068, 7.464], [4.296, 5.188, 11.396], [7.062, 10.428, 5.517], [6.579, 3.023, 9.54], [6.581, 5.103, 5.405], [7.075, 1.338, 7.715], [5.059, 8.904, 5.28], [7.426, 7.683, 5.444], [5.216, 8.279, 9.887], [3.097, 8.312, 11.416], [6.255, 0.483, 10.184], [7.981, 3.475, 10.219], [0.003, 4.905, 5.992], [1.467, 10.311, 6.742], [2.9, 5.617, 5.786], [6.392, 8.9, 7.584], [5.436, 4.038, 5.87], [2.777, 4.699, 11.671], [4.882, 6.617, 11.894], [0.532, 1.031, 10.317], [0.161, 3.307, 5.838], [8.515, 2.015, 5.666], [5.157, 4.026, 12.12], [1.647, 10.124, 12.379], [10.437, 1.595, 12.86], [0.572, 3.464, 11.106], [1.91, 0.393, 16.146], [6.102, 1.517, 9.004], [7.073, 1.446, 6.096], [10.377, 5.223, 7.591], [4.625, 1.343, 8.294], [3.629, 8.592, 5.95], [8.678, 4.795, 9.573], [6.535, 8.962, 5.946], [9.963, 1.967, 6.368], [4.356, 5.309, 8.21], [2.493, 2.161, 12.438], [9.2, 5.596, 5.271], [2.147, 3.248, 11.234], [3.099, 0.012, 10.09], [4.712, 8.199, 11.431], [9.406, 10.037, 8.929], [1.372, 5.433, 5.318], [4.016, 4.548, 5.199], [2.956, 5.472, 7.411], [5.168, 4.098, 7.485], [2.117, 0.875, 7.815], [1.847, 0.802, 14.637], [3.246, 7.139, 5.378], [9.157, 5.873, 8.444], [5.946, 1.102, 15.526], [4.216, 7.378, 25.801], [4.399, 3.853, 16.01], [0.718, 10.192, 25.756], [2.447, 0.048, 21.77], [3.86, 8.854, 22.148], [0.718, 3.572, 24.266], [4.218, 8.824, 24.279], [0.91, 8.956, 22.026], [5.97, 4.987, 23.785], [2.444, 4.653, 21.65], [6.307, 6.658, 20.791], [9.366, 6.432, 14.761], [4.217, 3.571, 24.268], [6.145, 7.389, 15.952], [0.53, 8.259, 18.355], [5.97, 10.237, 23.795], [0.717, 4.937, 25.741], [7.715, 10.191, 25.756], [7.72, 4.938, 25.741], [2.468, 4.986, 23.785], [7.245, 3.078, 17.018], [3.094, 6.106, 17.243], [9.573, 5.046, 21.706], [7.715, 2.134, 25.797], [0.708, 1.018, 21.803], [7.715, 7.378, 25.8], [7.54, 0.77, 20.257], [5.966, 6.234, 25.371], [0.518, 7.879, 20.42], [4.215, 2.132, 25.799], [0.718, 8.825, 24.282], [2.433, 7.972, 17.667], [9.276, 0.373, 21.761], [2.468, 2.457, 23.984], [9.468, 7.711, 23.99], [7.717, 8.825, 24.28], [9.466, 10.237, 23.8], [6.965, 1.907, 18.776], [5.966, 7.71, 23.988], [2.467, 10.238, 23.797], [9.467, 6.232, 25.371], [9.466, 0.99, 25.38], [2.467, 6.233, 25.371], [0.624, 3.816, 22.211], [9.594, 9.985, 17.962], [0.717, 2.134, 25.796], [7.638, 8.181, 20.486], [5.967, 0.986, 25.378], [3.916, 5.862, 20.933], [4.402, 7.791, 20.595], [2.594, 0.589, 19.55], [6.286, 3.408, 19.962], [2.553, 8.181, 19.77], [10.185, 1.362, 19.343], [9.603, 6.014, 17.41], [9.466, 2.458, 23.986], [4.221, 10.19, 25.753], [5.232, 0.895, 18.36], [4.218, 4.937, 25.742], [0.269, 3.335, 17.505], [1.682, 3.503, 19.899], [8.083, 0.62, 17.669], [6.142, 0.37, 21.796], [9.468, 4.986, 23.784], [5.965, 2.458, 23.985], [7.716, 3.573, 24.267], [2.468, 7.712, 23.989], [4.202, 3.707, 22.158], [5.859, 4.688, 21.393], [2.467, 0.988, 25.379], [7.824, 9.244, 22.175], [0.717, 7.378, 25.8], [1.195, 7.358, 15.966], [9.424, 9.377, 20.042], [3.667, 5.986, 14.439], [7.77, 1.39, 22.527], [9.154, 8.651, 16.411], [5.968, 0.247, 11.677], [6.108, 7.181, 17.603], [7.104, 2.302, 15.422], [8.879, 2.078, 10.317], [6.686, 3.515, 14.182], [1.734, 4.317, 15.426], [6.211, 1.547, 12.552], [2.79, 9.612, 16.637], [0.183, 3.021, 19.136], [9.17, 6.874, 20.906], [7.485, 8.009, 18.391], [3.872, 3.119, 18.955], [3.586, 1.548, 18.488], [9.413, 4.011, 19.854], [0.496, 0.333, 16.902], [6.147, 5.545, 17.941], [8.556, 1.615, 15.002], [10.348, 2.116, 11.378], [2.758, 1.679, 16.902], [3.22, 5.043, 15.744], [9.969, 7.094, 16.164], [4.25, 0.969, 21.66], [1.044, 6.057, 21.093], [7.7, 3.758, 11.793], [7.75, 4.312, 22.085], [5.868, 9.243, 20.472]]}, "structure_after_r2SCAN": {"cell_angstrom": [10.5, 10.5, 31.0], "elements": "O Si Si O Si Si O O O O O O O O Si Si O Si O O Si O Si O O O O O O O O O Si Si Si Si O Si O O O O O O O O O Si Si Si O O Si O Si Si Si O O Si O Si O O O O O O O O Si O O O O Hf O Hf Hf O O Hf O O Hf O O O O O O O O O Hf O O O O Hf Hf O Hf Hf Hf O O Hf O Hf O O Hf Hf Hf O Hf O Hf Hf O Hf O O O O O O O O O O O O Hf O O Hf O O Hf Hf O O O O O O O Be Tc Tc O O O O O Tc O O O Tc O O O O Be O Tc Tc O O O O O", "tags": "0011110101001001111010101000011110000011100111111000010001011110000010012121122121112112222211121212122112222122222112121111111221211112222112121111111111111111111111111111111", "positions_angstrom": [[3.792, 8.636, 7.586], [7.759, 6.128, 5.853], [9.765, 1.072, 9.294], [5.494, 9.351, 12.224], [10.468, 8.749, 8.844], [2.141, 9.505, 10.962], [2.529, 9.743, 5.657], [4.301, 5.121, 9.784], [0.84, 8.974, 7.46], [9.66, 7.341, 8.943], [9.82, 1.981, 7.988], [0.315, 0.647, 5.968], [0.981, 8.796, 10.092], [5.934, 2.507, 5.562], [5.158, 8.145, 8.327], [6.4, 3.116, 12.495], [4.178, 7.628, 17.854], [3.146, 1.224, 9.032], [2.866, 2.608, 9.875], [5.305, 6.587, 7.945], [1.282, 1.041, 13.018], [7.894, 6.068, 7.464], [4.274, 5.175, 11.389], [7.062, 10.428, 5.517], [6.558, 3.03, 9.549], [6.581, 5.103, 5.405], [7.075, 1.338, 7.715], [5.059, 8.904, 5.28], [7.426, 7.683, 5.444], [5.197, 8.292, 9.894], [3.109, 8.32, 11.474], [6.237, 0.533, 10.214], [7.97, 3.482, 10.2], [0.003, 4.905, 5.992], [1.467, 10.311, 6.742], [2.9, 5.617, 5.786], [6.392, 8.9, 7.584], [5.436, 4.038, 5.87], [2.77, 4.651, 11.714], [4.865, 6.597, 11.909], [0.522, 1.08, 10.284], [0.161, 3.307, 5.838], [8.515, 2.015, 5.666], [5.146, 3.987, 12.069], [1.553, 10.102, 12.349], [10.3, 1.586, 12.778], [0.568, 3.448, 11.035], [1.368, 0.202, 16.082], [6.095, 1.532, 8.986], [7.073, 1.446, 6.096], [10.377, 5.223, 7.591], [4.625, 1.343, 8.294], [3.629, 8.592, 5.95], [8.673, 4.793, 9.576], [6.535, 8.962, 5.946], [9.963, 1.967, 6.368], [4.356, 5.309, 8.21], [2.373, 2.128, 12.475], [9.2, 5.596, 5.271], [2.151, 3.208, 11.242], [3.092, 0.008, 10.106], [4.724, 8.188, 11.439], [9.415, 10.02, 8.963], [1.372, 5.433, 5.318], [4.016, 4.548, 5.199], [2.956, 5.472, 7.411], [5.168, 4.098, 7.485], [2.117, 0.875, 7.815], [1.531, 0.739, 14.622], [3.246, 7.139, 5.378], [9.157, 5.873, 8.444], [5.608, 1.102, 15.376], [3.658, 7.158, 25.418], [3.927, 3.432, 16.396], [0.161, 9.972, 25.373], [1.85, -0.142, 21.411], [3.328, 8.61, 21.737], [0.16, 3.353, 23.883], [3.661, 8.604, 23.896], [0.366, 8.768, 21.645], [5.412, 4.768, 23.402], [1.894, 4.441, 21.231], [5.78, 6.429, 20.276], [9.31, 6.901, 13.376], [3.659, 3.352, 23.886], [5.6, 8.082, 15.486], [-0.149, 7.803, 17.967], [5.412, 10.017, 23.412], [0.159, 4.718, 25.358], [7.158, 9.972, 25.373], [7.162, 4.719, 25.358], [1.91, 4.766, 23.402], [7.189, 2.845, 16.846], [2.336, 5.733, 17.043], [9.033, 4.873, 21.334], [7.157, 1.914, 25.414], [0.128, 0.835, 21.429], [7.157, 7.159, 25.417], [7.012, 0.576, 19.909], [5.409, 6.014, 24.988], [-0.032, 7.658, 20.057], [3.658, 1.912, 25.416], [0.16, 8.606, 23.899], [1.738, 7.657, 17.269], [8.704, 0.177, 21.36], [1.91, 2.238, 23.601], [8.91, 7.491, 23.607], [7.16, 8.605, 23.897], [8.908, 10.018, 23.417], [6.429, 1.636, 18.382], [5.409, 7.491, 23.605], [1.909, 10.019, 23.414], [8.909, 6.013, 24.988], [8.908, 0.771, 24.997], [1.909, 6.014, 24.988], [0.066, 3.586, 21.793], [8.902, 9.492, 17.468], [0.16, 1.914, 25.413], [7.092, 7.978, 20.075], [5.409, 0.767, 24.995], [3.4, 5.652, 20.596], [3.85, 7.56, 20.158], [1.941, -0.043, 19.301], [5.725, 3.197, 19.538], [1.989, 7.755, 19.325], [9.556, 1.616, 18.986], [8.952, 5.665, 15.786], [8.909, 2.239, 23.603], [3.664, 9.97, 25.37], [4.644, 0.697, 18.132], [3.661, 4.718, 25.359], [-0.409, 3.39, 16.905], [1.017, 3.727, 19.304], [7.5, 0.27, 17.327], [5.583, 0.119, 21.403], [8.91, 4.766, 23.401], [5.408, 2.239, 23.602], [7.158, 3.353, 23.884], [1.91, 7.492, 23.606], [3.652, 3.506, 21.793], [5.313, 4.461, 20.963], [1.91, 0.769, 24.996], [7.249, 9.017, 21.778], [0.16, 7.158, 25.417], [0.74, 7.285, 15.398], [8.902, 9.204, 19.626], [3.855, 5.583, 14.654], [7.192, 1.151, 22.182], [8.634, 8.435, 15.681], [5.982, 0.237, 11.701], [5.703, 7.354, 16.966], [6.934, 2.112, 15.225], [8.856, 2.075, 10.296], [6.643, 3.519, 14.158], [1.652, 3.956, 14.894], [6.25, 1.534, 12.62], [2.267, 9.425, 16.545], [-0.472, 3.208, 18.556], [8.626, 6.726, 20.593], [7.093, 7.981, 17.928], [3.147, 2.697, 19.159], [2.966, 1.174, 18.506], [8.832, 4.269, 19.288], [-0.111, -0.034, 16.679], [5.796, 5.712, 16.764], [8.287, 1.263, 14.762], [10.274, 2.131, 11.325], [1.955, 1.488, 17.052], [2.942, 4.644, 15.713], [9.535, 7.044, 15.021], [3.695, 0.745, 21.208], [0.486, 5.91, 20.901], [7.71, 3.743, 11.786], [7.21, 4.094, 21.686], [5.32, 9.016, 20.039]]}, "run_times": ["melt and quench of 2 cells with the learned potential PET-MAD, 64 runs (175 atoms): 2,237 to 7,540 s each on 4 vCPUs (AMD EPYC, Intel Xeon).", "r²SCAN relaxation, 126 runs (175 atoms): 213 to 1,659 s each on 16 vCPUs (AMD EPYC, Intel Xeon).", "HSE06 single point, 3 runs (175 atoms): 982 to 1,616 s each on 16 vCPUs (AMD EPYC, Intel Xeon)."]}